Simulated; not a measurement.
{"formula": "CaAl4O7", "space_group": "C2/c", "property": "relaxed structure and ground state", "method": {"name": "SCAN", "program": "VASP 6.6.1", "in_general": "The crystal is relaxed with density functional theory in VASP, a plane-wave PAW code, using SCAN, a meta-GGA functional, with spin. DFT starts from a learned potential's guess (PET-MAD or PET-OMat) where that lies near the starting structure, and from the starting structure too where the guess goes far. A few collinear magnetic orders are tried wherever a moment survives, and the relaxation keeps the starting symmetry unless such an order lowers it. All this is at 0 K, for perfectly ordered crystals, without zero-point energy, spin–orbit coupling, a Hubbard U or long-range dispersion forces. VASP gives the energies, forces and stresses, and our own optimiser moves the atoms and the cell, with the stress corrected for the finite cutoff."}, "structure": {"cell": {"a": 12.822, "b": 8.859, "c": 5.439, "beta": 106.46}, "sites": [["Ca", "4e", 0, 0.1941, 0.25], ["Al", "8f", 0.1204, 0.4404, 0.7441], ["Al", "8f", 0.1632, 0.086, 0.8044], ["O", "4e", 0, 0.4679, 0.25], ["O", "8f", 0.1153, 0.0537, 0.07], ["O", "8f", 0.1185, 0.2547, 0.6488], ["O", "8f", 0.1929, 0.4437, 0.0804]], "relaxed_in": "SCAN", "starting_structure": "a measured one from the Crystallography Open Database", "before_relaxation": {"space_group": "C2/c", "cell": {"a": 12.886, "b": 8.883, "c": 5.442, "beta": 106.9}, "sites": [["Ca", "4e", 0, 0.1894, 0.25], ["Al", "8f", 0.1212, 0.4414, 0.7419], ["Al", "8f", 0.163, 0.0854, 0.8076], ["O", "4e", 0, 0.4714, 0.25], ["O", "8f", 0.1155, 0.0514, 0.0653], ["O", "8f", 0.1183, 0.2535, 0.6483], ["O", "8f", 0.1952, 0.443, 0.0829]]}}, "values": {"volume_Å3_per_atom": 12.34, "density_g_per_cm3": 2.91, "formation_energy_eV_per_atom": -3.363, "band_gap_eV": 4.74, "least_direct_gap_eV": 4.74, "magnetic_order": "none"}, "measured": ["Measured at 295 K: a = 12.886 Å, b = 8.883 Å, c = 5.442 Å and β = 106.90° (Personal communication to COD, 2012; COD 3500014). The relaxed volume is 0.6% smaller. In the measured cell, the relaxed fractional coordinates put every atom within 0.05 Å of its measured place."], "notes_on_the_results": {"notes": ["Relaxed CaAl₄O₇: space group C2/c, 24 atoms in the primitive cell, 12.34 Å³ per atom, 2.91 g/cm³", "Neighbours: Ca has 7 O (5 at 2.33 to 2.43 and 2 at 2.93 Å). Al1 and Al2 have 4 O at 1.72 to 1.80 Å [AlO₄ tetrahedron, angles 100 to 121°]. O1 and O3 have 2 Al at 1.72 to 1.75 Å (125 to 135° apart) and 1 Ca at 2.33 to 2.43 Å. O2 has 2 Al at 1.75 and 1.76 Å (126° apart) and 2 Ca at 2.35 and 2.93 Å. O4 has 3 Al (1 at 1.78, 1 at 1.79 and 1 at 1.80 Å). The shortest Al–Al distance is 2.92 Å and Ca–Al 3.21 Å.", "Formation energy: −3.363 eV per atom, from fcc Ca (space group Fm-3m), fcc Al (space group Fm-3m) and O₂ molecules.", "Magnetism: no moments survive from a start with parallel spins.", "Band gap (SCAN): 4.74 eV, direct, at Γ."]}, "run_times": {"this_calculation": ["VASP, SCAN single point (24 atoms, 24 k-points, spin-polarised, light settings): 7.8 min on 4 vCPUs (Intel Xeon).", "VASP, SCAN single point (24 atoms, 75 k-points): 3.8 min on 16 vCPUs (AMD EPYC).", "The learned potential PET-OMat, finite-difference Hessian to precondition DFT's relaxation (24 atoms): 13 s on 4 vCPUs (AMD EPYC).", "VASP, SCAN relaxation (24 atoms, 24 k-points, 3 steps): 5.2 min on 16 vCPUs (AMD EPYC).", "VASP, SCAN single point with band energies (24 atoms, 36 k-points, bands at 83 k-points): 12 min on 16 vCPUs (AMD EPYC).", "Together these used 6.0 vCPU-hours."]}}